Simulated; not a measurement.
{"formula": "Dy3TaO7", "space_group": "C222_1", "property": "lattice thermal conductivity", "of": {"temperature_K": 300}, "method": {"name": "the phonons' Boltzmann equation with three-phonon, four-phonon and isotope scattering, and wave-like tunnelling between branches, on forces from r²SCAN", "program": "Our DFT code, phono3py 4.13 and FourPhonon 1.3, with our own scripts for the force constants", "known_error": "In our test of r²SCAN near 300 K on 44 crystals that are bonded in three dimensions, it lay typically 13% above single crystals' measured values and 50% above polycrystals', and one in ten was off by a factor of 2."}, "notes": ["The crystal is taken as perfectly ordered, and any mixing of its elements on one kind of site, as in a solid solution, would usually lower the conductivity, and greatly if their masses differ widely.", "The conductivity is a mean over directions, for the perfect lattice as it is at 0 K, whether or not that survives to this temperature.", "The force constants were fitted to the forces in 70 randomly displaced supercells, with Born charges found by perturbation theory in our DFT code with r²SCAN.", "The strongest bonds set the cubic forces' share, which says little of a loosely held atom.", "The carriers' medians are weighted by the heat that each mode carries, and that of the free path needn't be the product of the other two. These medians follow whichever modes still carry the heat, so more scattering can raise them.", "Branches are counted from the lowest at each wavevector.", "The phonons' mesh has 250 wavevectors, and a listed mode's share of the heat is that of all its equivalent wavevectors together. The modes nearest Γ also stand for the longer waves that the mesh misses, so their shares, and those of the lowest frequencies, depend on the mesh. The four-phonon rates are sampled at random, so the lifetime and share of a mode that is scattered mostly that way can be far off.", "Tunnelling between branches is in the conductivity, and is left out of the shares of the heat and of the medians.", "The 4f levels of Dy, which scatter phonons and hold heat in a real crystal, are left out.", "An element's sites are numbered in the order in which the structure lists them.", "Wavevectors q are in the reciprocal axes of the conventional cell. After ≡ comes the shortest equivalent one.", "Our tests of these vibrations against measurement had no crystal with a partly filled 4f shell in the core.", "The values leave out spin–orbit coupling.", "The remaining notes are on the crystal's structure and ground state.", "Dy is calculated as trivalent, with its 4f electrons held in the core, so their moment and levels are left out. Its PAW file is pslibrary's, regenerated with an added f projector that was set by agreement with VASP.", "The gap in r²SCAN is usually too narrow, but the 4f levels that are left out, above all Pr's and Tb's, can really lie inside a wide gap, and make the real one narrower still.", "The ground state's values with spin–orbit coupling are our DFT code's without it, plus the changes that VASP finds in r²SCAN, since our DFT code can't add it with our PAW files that hold 4f electrons in the core."], "structure": {"cell": {"a": 7.511, "b": 10.474, "c": 7.414}, "sites": [["Dy", "4a", 0.0349, 0, 0], ["Dy", "8c", 0.2322, 0.2681, 0.7589], ["Ta", "4a", 0.5019, 0, 0], ["O", "4b", 0, 0.1292, 0.25], ["O", "4b", 0, 0.5685, 0.25], ["O", "4b", 0, 0.861, 0.25], ["O", "8c", 0.1791, 0.3714, 0.0441], ["O", "8c", 0.2054, 0.3773, 0.4759]], "relaxed_in": "r²SCAN", "starting_structure": "a calculated one from the Materials Project"}, "values": {"conductivity_W_per_m_K": 2.6, "conductivity_by_axis_W_per_m_K": {"a": 2.0, "b": 2.4, "c": 3.2}, "isotopically_pure_conductivity_W_per_m_K": 2.6, "conductivity_in_100_nm_grains_W_per_m_K": 2.0, "conductivity_by_axis_within_one_100_nm_grain_W_per_m_K": {"a": 1.6, "b": 1.9, "c": 2.4}, "frequency_below_which_heat_is_carried_in_100_nm_grains_cm-1": {"50%": 62, "90%": 252}, "percent_of_heat_by_the_lowest_three_branches_in_100_nm_grains": 58, "lattice_thermal_diffusivity_mm2_per_s": 1.0, "isochoric_heat_capacity_MJ_per_m3_K": 2.48, "heat_carriers": {"median_free_path_nm": 23, "median_speed_km_per_s": 2.6, "median_lifetime_ps": 9.1, "percent_of_heat_capacity_that_carries_half_the_heat": 0.41}, "frequency_below_which_heat_is_carried_cm-1": {"50%": 50, "90%": 179}, "percent_of_heat_by_frequency_cm-1": {"0 to 50": 50, "50 to 100": 27, "100 to 150": 9, "150 to 200": 5, "200 to 250": 1, "250 to 300": 1, "300 to 350": 1, "over 350": 5}, "percent_of_heat_by_branch": {"1": 20, "2": 33, "3": 17, "4": 2, "5": 1, "6": 2, "7 to 66": 24}, "modes_that_carry_the_most_heat": [{"branch": 1, "at": "q = (0, 0, 1/5)", "equivalent_wavevectors": 2, "frequency_cm-1": 29, "speed_km_per_s": 3.1, "lifetime_ps": 54, "percent_of_heat": 6.2}, {"branch": 2, "at": "q = (1/5, 0, 0)", "equivalent_wavevectors": 2, "frequency_cm-1": 28, "speed_km_per_s": 3.0, "lifetime_ps": 57, "percent_of_heat": 6.1}, {"branch": 3, "at": "q = (0, 0, 1/5)", "equivalent_wavevectors": 2, "frequency_cm-1": 53, "speed_km_per_s": 5.5, "lifetime_ps": 13, "percent_of_heat": 4.9}, {"branch": 2, "at": "q = (0, 1/5, 1/5)", "equivalent_wavevectors": 4, "frequency_cm-1": 35, "speed_km_per_s": 2.9, "lifetime_ps": 28, "percent_of_heat": 4.5}, {"branch": 3, "at": "q = (0, 1/5, 0)", "equivalent_wavevectors": 2, "frequency_cm-1": 37, "speed_km_per_s": 5.6, "lifetime_ps": 17, "percent_of_heat": 4.0}, {"branch": 2, "at": "q = (0, 1/5, 0)", "equivalent_wavevectors": 2, "frequency_cm-1": 22, "speed_km_per_s": 3.4, "lifetime_ps": 42, "percent_of_heat": 3.6}, {"branch": 2, "at": "q = (1/5, 1/5, 0)", "equivalent_wavevectors": 4, "frequency_cm-1": 35, "speed_km_per_s": 2.8, "lifetime_ps": 24, "percent_of_heat": 3.5}, {"branch": 2, "at": "q = (0, 0, 1/5)", "equivalent_wavevectors": 2, "frequency_cm-1": 30, "speed_km_per_s": 3.3, "lifetime_ps": 26, "percent_of_heat": 3.4}], "heat_capacity_weighted_anharmonic_linewidth_percent_of_frequency": 3.7, "cubic_forces_at_classical_thermal_displacements_percent_of_harmonic": 14, "four_phonon_percent_of_heat_carrying_phonons_scattering": 22, "tunnelling_percent_of_conductivity": 24}, "ground_state": {"method": "r²SCAN", "program": "our DFT code", "energy_above_hull_meV_per_atom": 0, "magnetic_order_without_4f_moments": "none"}, "notes_on_the_results": {"notes": ["The conductivity would be 25% higher without four-phonon scattering, and unchanged in the relaxation-time approximation.", "Our own correction for the longest sound waves, which phono3py's mesh samples poorly, gives 15% of the conductivity.", "The grains' walls are taken to scatter every phonon. The conductivity in grains includes 0.61 W/(m K) of tunnelling, which was calculated again with the walls' scattering added to the modes' widths. The values by axis within one grain include tunnelling.", "Tunnelling isn't calculated again for the mean values without four-phonon scattering and with one isotope of each element, but is held at 0.61 W/(m K).", "By the fitted force constants, the lowest optical mode at Γ is 71 cm⁻¹, with 76% of its kinetic energy on Dy (63% on Dy1 and 13% on Dy2) and 17% on O (15% on O4); and the lowest mode of the waves that double the cell, at the zone-boundary point q = (1, 0, 0) ≡ (0, 1, 0), is 26 cm⁻¹, with 65% of its kinetic energy on Dy (35% on Dy2 and 30% on Dy1) and 34% on O (24% on O4). Under 40 cm⁻¹ the fit can be off by tens of cm⁻¹, and can hide a weak instability. A mode can be low because its atoms are heavy, so these shares needn't show which atom is held most loosely.", "A separate calculation of its harmonic spectrum, by frozen waves, found no imaginary mode at its own wavevectors."]}, "run_times": {"this_property": ["Drawing of randomly displaced supercells: 2 s on 4 vCPUs (AMD EPYC).", "Our DFT code, r²SCAN single point, 64 runs: from 10 s (66 atoms, 2×2×2 k-mesh) to 34 s (110 atoms, 2×2×2 k-mesh) on 16 vCPUs, summing to 19 min.", "Our DFT code, r²SCAN single point, 10 runs (66 atoms, 4 k-points): 15 to 20 s each on 4 vCPUs (AMD EPYC), summing to 3.0 min.", "Our DFT code, r²SCAN DFPT permittivity and Born charges with their ground state (22 atoms, 36 k-points, 144-point k-mesh for the field's response in a reduced basis): 6.7 min on 4 vCPUs (Intel Xeon 6975P-C).", "phono3py and FourPhonon, phonon Boltzmann transport with three-phonon scattering and randomly sampled four-phonon processes, after a fit of force constants to given forces (22 atoms, 250 three-phonon q-points): 5.3 min on 16 vCPUs (AMD EPYC).", "Together these used 7.2 vCPU-hours."]}}